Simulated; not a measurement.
{"formula": "SrSnSe2", "space_group": "Cm", "property": "spin–orbit splittings at the band edges", "method": {"name": "r²SCAN with spin–orbit coupling", "program": "dft", "known_error": "In our tests on 11 semiconductors with no atom heavier than tellurium, r²SCAN's split-off energies were typically 5% under the measured ones (in Carrier and Wei, arXiv:cond-mat/0403409), while its gaps are usually too narrow, and its spin splittings have had only one test against measurement (Sakano et al., arXiv:1205.3005)."}, "notes": ["The bands, and so the gap, were made self-consistent with spin–orbit coupling, with no atom moved.", "The ground state's gap with the coupling is from another run, whose band edges were sought in another way.", "Coordinates of k are in the reciprocal axes of the conventional cell."], "caution": "The crystal's structure or ground state is in some doubt; see the notes after the results.", "values": {"r²SCAN_gap_without_the_coupling_eV": 0.57, "r²SCAN_gap_with_the_coupling_eV": 0.5, "valence_top_at": "near k = (0.48, 0.49, 0.5)", "conduction_bottom_at": "near k = (0.47, 0.5, −0.47)", "valence_spin_splitting_meV": 49, "valence_spin_splitting_coefficient_α_eV_Å": 1.3, "conduction_spin_splitting_meV": 96, "conduction_spin_splitting_coefficient_α_eV_Å": 1.5}, "structure": {"cell": {"a": 6.189, "b": 6.137, "c": 6.192, "beta": 89.62}, "sites": [["Sr", "2a", 0, 0, 0], ["Sn", "2a", 0.4827, 0, 0.5201], ["Se", "2a", 0.0305, 0, 0.5023], ["Se", "2a", 0.4986, 0, 0.9703]], "relaxed_in": "r²SCAN+rVV10", "starting_structure": "a calculated one from the Alexandria database"}, "ground_state": {"method": "r²SCAN+rVV10", "program": "dft", "energy_above_hull_meV_per_atom": 18, "magnetic_order": "none"}, "notes_on_the_results": {"notes": ["Without the coupling, neither edge is a threefold level that lies clear of the other bands, so no split-off energy is given.", "Spins at the valence edge: the band's two branches lie 49 meV apart. The edge lies 0.022 Å⁻¹ from the zone-boundary point k = (0.5, 0.5, 0.5), where time reversal makes them meet, and 13 meV higher than the band there. Near that point they part by 2αk, with a linear coefficient α of 1.26 eV Å roughly along [2 2 −1], 0.86 roughly along [3 −2 3], and 0.14 at right angles to both. The spins circle round the point at right angles to k, in Rashba's pattern. Their component along any one axis makes up at most 69% of their squared length, with each direction of k weighted by its splitting squared. The points that are equivalent to it, or nearly, have other axes, and over them all the share is 62%. Rashba's pattern makes up 90% of the spins' squared length, with the same weights.", "Spins at the conduction edge: the band's two branches lie 96 meV apart. The edge lies 0.040 Å⁻¹ from the zone-boundary point k = (0.5, 0.5, 0.5), where time reversal makes them meet, and 31 meV lower than the band there. Near that point they part by 2αk, with a linear coefficient α of 1.54 eV Å roughly along [3 1 −1], 1.01 roughly along [2 −3 3], and next to nothing at right angles to both. The spins mix Rashba's pattern with Dresselhaus's. Their component along any one axis makes up at most 72% of their squared length, with each direction of k weighted by its splitting squared. The points that are equivalent to it, or nearly, have other axes, and over them all the share is 65%. Rashba's pattern makes up 60% of the spins' squared length, with the same weights.", "The remaining notes are on the crystal's structure and ground state.", "At its size, the gap in r²SCAN+rVV10 is typically 20 to 40% too narrow, by our tests, and can be under half the real one."]}, "run_times": {"this_property": ["r²SCAN single point, 2 runs (4 atoms): 5 s (72 k-points) and 12 s (300 k-points) on 4 vCPUs (AMD EPYC).", "r²SCAN single point with band energies, 2 runs (4 atoms, 192 k-points): 8 s (bands at 7 k-points) and 16 s (bands at 242 k-points) on 4 vCPUs (AMD EPYC).", "r²SCAN+SOC single point with band energies (4 atoms, 108 k-points, with a search for the band edges over many further k-points): 14 s on 16 vCPUs (AMD EPYC).", "Together these used 6.5 vCPU-minutes."]}}